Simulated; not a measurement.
{"material": "PtSTe on HfS₂", "family": "stacked monolayers of transition-metal dichalcogenides", "design": {"first": "HfS2", "second": "PtSTe"}, "what": "The band offsets of one monolayer on another. The barrier for an electron is the second sheet's conduction edge less the first's, and for a hole the first's valence edge less the second's. Where a sheet's two faces are of different elements, the one named last faces the other sheet. A polar sheet's free structure may be given either way up. No sheet's stability was tested. Structures are Cartesian, in Å.", "method": "Each free sheet is relaxed in r²SCAN+rVV10 within its structure type, after a rough relaxation in PBEsol. Its band edges against the vacuum are HSE06's, with r²SCAN's shift by spin–orbit coupling. A slightly strained common cell, relaxed in r²SCAN+rVV10, adds the dipole that joining makes. It stands for a twisted or incommensurate stack, on which the spacing and binding depend. The sheets' mixing of states and screening of each other are left out, as are excitons, and an alloy is one ordered cell. All is in VASP, without spin polarisation.", "check_against_measurements": {"summary": "Five measured barriers for electrons, all between dichalcogenides of Mo, W or Pt, were missed by 0.07 eV on average, and the difference between two that share a sheet by 0.13 eV, against 0.29 for predicting no change. Three are differences of excitons' energies that neglect their binding, so are probably too small (Baranowski 2017, Catanzaro 2023, Zhao 2024), one is converted from a valence offset (Li 2021, with Goryca 2019's gaps), and the only one from tunnelling spectra was missed by 0.26 eV (Zhang 2025). No polar sheet, no sheet of Zr, Hf or Pd, and no gap or binding energy was checked.", "properties": {"barrier for electrons": {"bar": "missed, with only five measured junctions and four independent changes, where it asks for six of each (their error in a change was 0.13 eV, against 0.29 for predicting none)", "least_change_taken_as_resolved": "0.3 eV"}}, "failed": {"barrier for holes": "an error in a change of 1.12 eV, against a bar of 0.35 and 1.07 for predicting no change, mostly through three doubtful measurements among nine"}}, "caution": "Some of these results are doubtful; see the notes after them.", "first": {"name": "HfS2", "formula": "HfS2", "structure_type": "octahedra, like CdI₂", "edges_against_the_facing_vacuum_eV": {"r2SCAN": {"valence": -6.692, "conduction": -5.065}, "HSE06": {"valence": -6.999, "conduction": -4.911}, "HSE06_with_spin_orbit_shift": {"valence": -6.925, "conduction": -4.918}}, "edges_in_this_cell's_zone": ["Γ", "M"], "gap_eV": 2.007, "least_direct_gap_eV": 2.883, "vacuum_rise_from_far_to_facing_side_eV": 0.0, "before_relaxing": {"symbols": ["S", "Hf", "S"], "cell": [[3.6465, 0.0, 0.0], [-1.82325, 3.157962, 0.0], [0.0, 0.0, 16.877623]], "positions": [[-0.0, 2.105308, 7.0], [0.0, 0.0, 8.438812], [1.82325, 1.052654, 9.877623]]}, "relaxed": {"symbols": ["S", "Hf", "S"], "cell": [[3.628752, 0.0, 0.0], [-1.814376, 3.142591, 0.0], [0.0, 0.0, 16.875097]], "positions": [[-0.0, 2.095061, 7.0], [-0.0, 0.0, 8.437548], [1.814376, 1.04753, 9.875097]]}}, "second": {"name": "PtSTe", "formula": "PtTeS", "structure_type": "octahedra, like CdI₂", "edges_against_the_facing_vacuum_eV": {"r2SCAN": {"valence": -4.989, "conduction": -3.911}, "HSE06": {"valence": -5.158, "conduction": -3.717}, "HSE06_with_spin_orbit_shift": {"valence": -4.976, "conduction": -3.746}}, "edges_in_this_cell's_zone": ["Γ", "K"], "gap_eV": 1.23, "least_direct_gap_eV": 1.786, "vacuum_rise_from_far_to_facing_side_eV": -1.621, "before_relaxing": {"symbols": ["S", "Pt", "Te"], "cell": [[3.4463, 0.0, 0.0], [-1.72315, 2.984583, 0.0], [0.0, 0.0, 17.243592]], "positions": [[-0.0, 1.989722, 7.0], [0.0, 0.0, 8.359818], [1.72315, 0.994861, 10.243592]]}, "relaxed": {"symbols": ["S", "Pt", "Te"], "cell": [[3.755893, 0.0, 0.0], [-1.877947, 3.252699, 0.0], [0.0, 0.0, 16.6527]], "positions": [[-0.0, 2.168466, 7.0], [-0.0, 0.0, 8.208981], [1.877947, 1.084233, 9.6527]]}}, "alignment": "type II, with electrons in HfS₂ and holes in PtSTe, 0.27 eV apart", "barriers_from_first_into_second_eV": {"electron": 0.963, "hole": -1.74}, "stack": {"principal_strains": [[-0.0028, -0.0028], [0.0028, 0.0028]], "spacing_A": 3.558, "rigid_binding_meV_per_A2": 14.66, "rise_of_second_sheet_by_the_dipole_eV": -0.209, "before_relaxing": {"symbols": ["S", "Hf", "S", "S", "Hf", "S", "S", "Hf", "S", "S", "Hf", "S", "S", "Hf", "S", "S", "Hf", "S", "S", "Hf", "S", "S", "Hf", "S", "S", "Hf", "S", "S", "Hf", "S", "S", "Hf", "S", "S", "Hf", "S", "S", "Hf", "S", "S", "Pt", "Te", "S", "Pt", "Te", "S", "Pt", "Te", "S", "Pt", "Te", "S", "Pt", "Te", "S", "Pt", "Te", "S", "Pt", "Te", "S", "Pt", "Te", "S", "Pt", "Te", "S", "Pt", "Te", "S", "Pt", "Te", "S", "Pt", "Te"], "cell": [[13.047273, 0.0, 0.0], [-6.523636, 11.299271, 0.0], [0.0, 0.0, 23.019797]], "positions": [[-1.505454, 8.981472, 7.0], [-3.010909, 10.430096, 8.437548], [-3.512727, 8.402022, 9.875097], [2.007274, 8.112297, 7.0], [0.501819, 9.560922, 8.437548], [0.0, 7.532848, 9.875097], [5.520001, 7.243122, 7.0], [4.014546, 8.691747, 8.437548], [3.512728, 6.663673, 9.875097], [9.032728, 6.373948, 7.0], [7.527274, 7.822572, 8.437548], [7.025455, 5.794498, 9.875097], [-0.501818, 5.504773, 7.0], [-2.007272, 6.953398, 8.437548], [-2.509091, 4.925324, 9.875097], [3.01091, 4.635598, 7.0], [1.505455, 6.084223, 8.437548], [1.003636, 4.056149, 9.875097], [6.523637, 3.766423, 7.0], [5.018182, 5.215048, 8.437548], [4.516364, 3.186974, 9.875097], [10.036364, 2.897249, 7.0], [8.53091, 4.345874, 8.437548], [8.029091, 2.317799, 9.875097], [0.501819, 2.028074, 7.0], [-1.003636, 3.476699, 8.437548], [11.541819, 1.448625, 9.875097], [4.014546, 1.158899, 7.0], [2.509091, 2.607524, 8.437548], [2.007273, 0.57945, 9.875097], [7.527273, 0.289725, 7.0], [6.021819, 1.738349, 8.437548], [-1.003636, 11.009546, 9.875097], [4.516365, 10.719821, 7.0], [9.534546, 0.869175, 8.437548], [2.509091, 10.140372, 9.875097], [-5.018181, 9.850646, 7.0], [0.0, 0.0, 8.437548], [6.021819, 9.271197, 9.875097], [9.008182, 0.17, 16.019797], [10.095455, 2.053212, 14.810816], [7.920909, 2.053212, 13.367097], [5.746364, 5.819636, 16.019797], [6.833637, 7.702847, 14.810816], [4.659091, 7.702848, 13.367097], [5.746364, 2.053212, 16.019797], [6.833637, 3.936424, 14.810816], [4.659091, 3.936424, 13.367097], [-0.777272, 9.586059, 16.019797], [6.833637, 0.17, 14.810816], [4.659091, 0.17, 13.367097], [2.484546, 7.702848, 16.019797], [3.571819, 9.586059, 14.810816], [1.397273, 9.58606, 13.367097], [2.484545, 3.936424, 16.019797], [3.571819, 5.819636, 14.810816], [1.397273, 5.819636, 13.367097], [2.484545, 0.17, 16.019797], [3.571818, 2.053212, 14.810816], [1.397272, 2.053212, 13.367097], [-0.777273, 5.819636, 16.019797], [0.31, 7.702847, 14.810816], [-1.864546, 7.702848, 13.367097], [-0.777273, 2.053212, 16.019797], [0.31, 3.936424, 14.810816], [-1.864546, 3.936424, 13.367097], [5.746364, 9.586059, 16.019797], [0.31, 0.17, 14.810816], [11.182727, 0.17, 13.367097], [-4.039091, 7.702848, 16.019797], [-2.951818, 9.586059, 14.810816], [-5.126364, 9.58606, 13.367097], [9.008182, 3.936424, 16.019797], [-2.951818, 5.819636, 14.810816], [7.920909, 5.819636, 13.367097]]}, "relaxed": {"symbols": ["S", "Hf", "S", "S", "Hf", "S", "S", "Hf", "S", "S", "Hf", "S", "S", "Hf", "S", "S", "Hf", "S", "S", "Hf", "S", "S", "Hf", "S", "S", "Hf", "S", "S", "Hf", "S", "S", "Hf", "S", "S", "Hf", "S", "S", "Hf", "S", "S", "Pt", "Te", "S", "Pt", "Te", "S", "Pt", "Te", "S", "Pt", "Te", "S", "Pt", "Te", "S", "Pt", "Te", "S", "Pt", "Te", "S", "Pt", "Te", "S", "Pt", "Te", "S", "Pt", "Te", "S", "Pt", "Te", "S", "Pt", "Te"], "cell": [[13.047273, 0.0, 0.0], [-6.523636, 11.299271, 0.0], [0.0, 0.0, 23.088244]], "positions": [[-1.505479, 8.978588, 7.002285], [-3.01159, 10.430346, 8.440944], [-3.514038, 8.402921, 9.890755], [2.006093, 8.112473, 7.002653], [0.500394, 9.56084, 8.441073], [0.00101, 7.533608, 9.894313], [5.518486, 7.24396, 7.000537], [4.01455, 8.691975, 8.441332], [3.512527, 6.661637, 9.89117], [9.032326, 6.376408, 7.002384], [7.527038, 7.822906, 8.441523], [7.017917, 5.794692, 9.882482], [-0.500647, 5.506495, 7.003006], [-2.007363, 6.952827, 8.442062], [-2.513393, 4.928539, 9.887108], [3.00812, 4.63539, 7.003026], [1.505585, 6.085001, 8.442345], [1.001691, 4.05482, 9.890869], [6.522173, 3.767006, 7.002963], [5.017897, 5.215798, 8.439728], [4.516079, 3.179833, 9.880216], [10.037368, 2.898898, 7.0], [8.531335, 4.346121, 8.438831], [8.030949, 2.321275, 9.874364], [0.501716, 2.028064, 7.001589], [-1.003628, 3.476186, 8.440438], [11.542552, 1.452429, 9.887917], [4.013865, 1.156995, 7.000037], [2.508906, 2.60748, 8.440802], [2.008167, 0.576623, 9.891167], [7.528825, 0.287614, 7.001984], [6.021312, 1.73815, 8.43826], [-1.000107, 11.008665, 9.884487], [4.517684, 10.719779, 7.001242], [9.534437, 0.868812, 8.439193], [2.514113, 10.142289, 9.885916], [-5.018387, 9.85065, 7.001446], [-0.000159, -0.000237, 8.442434], [6.021346, 9.271956, 9.892755], [9.006856, 0.168853, 16.087117], [10.097358, 2.0518, 14.883542], [7.920041, 2.050516, 13.456059], [5.745585, 5.820329, 16.0871], [6.834001, 7.703412, 14.880746], [4.660013, 7.703196, 13.442532], [5.746726, 2.053753, 16.085897], [6.834474, 3.937721, 14.884055], [4.659018, 3.942022, 13.450974], [-0.777019, 9.584804, 16.085765], [6.832518, 0.16804, 14.884318], [4.65472, 0.172681, 13.447872], [2.484534, 7.703043, 16.086086], [3.571541, 9.585475, 14.880763], [1.392604, 9.582192, 13.44508], [2.485056, 3.937713, 16.085917], [3.571181, 5.821577, 14.883312], [1.397182, 5.821811, 13.441001], [2.483581, 0.170238, 16.086221], [3.570733, 2.054072, 14.883059], [1.395569, 2.056204, 13.442329], [-0.77697, 5.819263, 16.088244], [0.309705, 7.701571, 14.88361], [-1.862614, 7.701556, 13.44189], [-0.775833, 2.053648, 16.085216], [0.311628, 3.937252, 14.881952], [-1.861028, 3.933247, 13.445791], [5.746886, 9.585665, 16.08432], [0.310697, 0.16989, 14.879932], [11.181307, 0.165703, 13.44351], [-4.037292, 7.702728, 16.085023], [-2.9521, 9.585112, 14.880134], [-5.125476, 9.586684, 13.440028], [9.01017, 3.935995, 16.085794], [-2.949014, 5.819368, 14.883541], [7.927655, 5.820283, 13.448936]]}}, "notes_on_the_results": {"warnings": ["Whatever its alignment is said to be, the junction has next to no gap, by HSE06's or r²SCAN's edges or at the k-points of the strained stack. Electrons can then cross between the sheets, which the stack's coarse k-mesh counts badly, so the dipole, the barriers and the type of alignment are unreliable."]}, "run_times": ["r²SCAN+rVV10 relaxation of a free sheet in VASP, on 9×9 k-points (3 atoms): 265 s on 16 vCPUs (Intel Xeon).", "r²SCAN and HSE06 bands of a free sheet in VASP, on 18×18 k-points (3 atoms): 206 s on 16 vCPUs (Intel Xeon).", "r²SCAN bands of a free sheet with spin–orbit coupling in VASP, on 36×36 k-points (3 atoms): 525 s on 16 vCPUs (AMD EPYC).", "r²SCAN+rVV10 relaxation of a free sheet in VASP, on 8×8 k-points (3 atoms): 341 s on 16 vCPUs (Intel Xeon).", "r²SCAN and HSE06 bands of a free sheet in VASP, on 12×12 k-points (3 atoms): 122 s on 16 vCPUs (AMD EPYC).", "r²SCAN bands of a free sheet with spin–orbit coupling in VASP, on 24×24 k-points (3 atoms): 206 s on 16 vCPUs (Intel Xeon).", "r²SCAN+rVV10 search for the stack's spacing in VASP, on 2×2 k-points (75 atoms): 1,153 s on 60 vCPUs (AMD EPYC).", "r²SCAN+rVV10 relaxation of the stack in VASP, on 2×2 k-points (75 atoms): 1,468 s on 60 vCPUs (AMD EPYC).", "r²SCAN+rVV10 energy and dipole of the stack in VASP, on 2×2 k-points (75 atoms): 729 s on 60 vCPUs (Intel Xeon).", "r²SCAN+rVV10 energy and dipole of the stack's lower sheet in VASP, on 2×2 k-points (39 atoms): 448 s on 60 vCPUs (Intel Xeon).", "r²SCAN+rVV10 energy and dipole of the stack's upper sheet in VASP, on 2×2 k-points (36 atoms): 259 s on 60 vCPUs (AMD EPYC)."]}